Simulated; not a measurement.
{"formula": "Sr3MnNb2O9", "space_group": "P-3m1", "property": "band gap", "method": {"name": "HSE06, without phonons or spin–orbit coupling", "program": "dft", "known_error": "In our tests on 44 magnetic insulators of 3d metals, HSE06 missed the measured gap, mostly an edge of absorption, by 0.7 eV on average, and was usually too wide."}, "notes": ["Whether the gap is direct is judged in the zone of the magnetic cell, which is twice as large as the crystal's primitive cell and folds its bands.", "The remaining notes are on the crystal's structure and ground state.", "r²SCAN+U can choose the wrong magnetic order, or give one to a crystal that really has none."], "values": {"band_gap_eV": 2.36, "gap_type": "indirect", "least_direct_gap_eV": 2.51, "sizes_of_the_largest_moments_within_atomic_spheres_μB": {"Mn": 4.16}}, "structure": {"cell": {"a": 5.717, "c": 7.043}, "sites": [["Sr", "1a", 0, 0, 0], ["Sr", "2d", "1/3", "2/3", 0.3314], ["Mn", "1b", 0, 0, 0.5], ["Nb", "2d", "1/3", "2/3", 0.8235], ["O", "3e", 0.5, 0, 0], ["O", "6i", 0.1712, 0.8288, 0.6776]], "relaxed_in": "r²SCAN+U (U = 1.7 eV on Mn)", "starting_structure": "a calculated one from the Open Quantum Materials Database"}, "ground_state": {"method": "r²SCAN+U", "program": "dft", "energy_above_hull_meV_per_atom": 7, "band_gap_eV": 1.45, "magnetic_order": "antiferromagnetic"}, "notes_on_the_results": {"notes": ["The remaining notes are on the crystal's structure and ground state.", "The crystal lies 7 meV per atom above another structure of this formula, one from our own calculations in space group P321."]}, "run_times": {"this_property": ["HSE06 single point with band energies (30 atoms, 18 k-points, bands at 8 k-points, spin-polarised): 70 s on 16 vCPUs (AMD EPYC)."]}}